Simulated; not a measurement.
{"formula": "YSc", "space_group": "Pnma", "property": "orbital make-up of the electronic states", "method": {"name": "r²SCAN, with Löwdin's projections of the states", "program": "our DFT code", "known_error": "In our tests on 61 crystals, our DFT code and VASP agreed within 0.05 eV on a centre and 1 point on a share nine times in ten, but another choice of orbitals often changes a share by 10 to 60% of itself, and typically moves a centre by 0.1 eV, or by 0.3 for an early metal's d and 0.7 for a metal's p."}, "notes": ["Our DFT code projects the states on free atoms' orbitals, made orthogonal by Löwdin's method, and our own script averages over energy, so counts and shares are approximate.", "A shell's centre is the mean energy of the middle 80% of its filled states, over all its element's atoms, and its marks are the means around their 10% and 90% points. Its count includes its share of the bonds, so a formally empty shell has one too.", "Energies are from the Fermi level, and states are counted down to −17 eV. A shell may have gaps between its marks, so its centre is a mean and needn't be a level. Weight in a distant band can pull a mark far out, and the centre too.", "Densities of states are of both spins, and are converged to about 5%, except beside narrow peaks and in dips. Those at the Fermi level are averaged over about 0.1 eV, so beside a steep edge they take in its tail.", "The rest of the states lies in shells that aren't named, such as most elements' outer s, or in no orbital, as between the atoms. Most metals' empty p shells aren't projected on, so their neighbours' counts and shares take in part of that weight.", "The d shells of Y and Sc are wide enough to take in part of the neighbours' states, so their weight in the filled states and at the Fermi level can be too high.", "The remaining notes are on the crystal's structure and ground state.", "r²SCAN can give a metal moments that are too large, or that the real one lacks, and can choose the wrong order."], "structure": {"cell": {"a": 6.032, "b": 5.594, "c": 6.929}, "sites": [["Y", "4c", 0.0927, 0.25, 0.1267], ["Sc", "4c", 0.075, 0.25, 0.6232]], "relaxed_in": "r²SCAN", "starting_structure": "a calculated one from the Alexandria database"}, "values": {"filled_shells": {"Y 4d": {"electrons_per_atom": 2.2, "centre_eV": -1.06, "lower_mark_eV": -2.2, "upper_mark_eV": -0.3}, "Sc 3d": {"electrons_per_atom": 1.7, "centre_eV": -0.87, "lower_mark_eV": -1.9, "upper_mark_eV": -0.2}}, "states_at_the_fermi_level_per_eV_per_atom": 0.87, "mean_states_per_eV_per_atom_in_ranges_from_the_fermi_level": {"−1.5 to 0 eV": 1.21, "−0.3 to 0 eV": 0.84, "0 to 0.3 eV": 0.94, "0 to 1.5 eV": 1.66}, "shares_at_the_fermi_level_percent": {"Sc 3d": 49, "Y 4d": 41, "the rest": 10}, "states_at_the_fermi_level_per_eV_per_atom_of_its_element": {"Y 4d": 0.72, "Sc 3d": 0.85}}, "ground_state": {"method": "r²SCAN", "program": "our DFT code", "energy_above_hull_meV_per_atom": 34, "magnetic_order": "ferromagnetic"}, "notes_on_the_results": {"notes": ["Within 1.5 eV of the Fermi level the density of states, per eV and atom and averaged over about 0.1 eV, is highest (2.28) at +1.35 eV. Within 1.5 eV of the Fermi level it is lowest (0.83) at −0.20 eV."]}, "run_times": {"this_property": ["Our DFT code, r²SCAN single point with density of states (8 atoms, 210 k-points, 1,320-point k-mesh for the density of states, spin-polarised): 67 s on 16 vCPUs (Intel Xeon)."]}}